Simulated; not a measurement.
{"formula": "NiRhPd2", "space_group": "P4/mmm", "property": "relaxed structure and formation energy", "method": {"name": "r²SCAN", "program": "dft", "known_error": "On magnetic metals in our tests, it missed measured formation enthalpies by 0.08 eV per atom and volumes by 2% on average. Its competing phases and elements may have used any of our builds. Put on one zero, their energies agreed within 0.13 meV per atom in nine of ten, but about one magnetic run in fifty ended in another state."}, "notes": ["A learned potential took the relaxation's first steps, and DFT finished it. No distortion of lower symmetry was looked for, except any that an order of spins or orbitals brings, so the crystal may be unstable against one.", "The hull is built from a list of measured and predicted phases of these elements, in the same method. Most of those were relaxed by a learned potential and then loosely by DFT, which in a few left the potential's cell as it was.", "In our tests the cohesive energies of 22 transition metals missed by 0.4 eV per atom on average, and a compound carries its elements' errors in proportion.", "The states at the Fermi level are averaged over about 0.1 eV.", "The formation energy is relative to ferromagnetic fcc Ni, fcc Rh and fcc Pd (ferromagnetic in r²SCAN, unlike the real metal; the moments lower that metal by about 10 meV per Pd atom).", "Our list of phases has no other structure of this formula, so none was compared.", "The calculation leaves out spin–orbit coupling, which is strong on Rh, and can change or remove the moments, and with them the order and any gap.", "r²SCAN can give a metal moments that are too large, or that the real one lacks, and can choose the wrong order."], "structure": {"cell": {"a": 2.699, "c": 7.532}, "sites": [["Ni", "1a", 0, 0, 0], ["Rh", "1b", 0, 0, 0.5], ["Pd", "2h", 0.5, 0.5, 0.2363]], "relaxed_in": "r²SCAN", "before_relaxation": {"source": "a calculated one from the Alexandria database", "space_group": "P4/mmm", "cell": {"a": 2.738, "c": 7.565}, "sites": [["Ni", "1a", 0, 0, 0], ["Rh", "1b", 0, 0, 0.5], ["Pd", "2h", 0.5, 0.5, 0.2369]]}}, "values": {"formation_energy_eV_per_atom": 0.062, "energy_above_hull_meV_per_atom": 77, "cohesive_energy_eV_per_atom": 4.51, "band_gap_eV": 0.0, "states_at_fermi_level_per_eV_per_atom": 1.08, "unenhanced_sommerfeld_coefficient_mJ_per_K2_per_mol_of_atoms": 2.55, "density_g_per_cm3": 11.33, "volume_Å3_per_atom": 13.72, "magnetic_order": "ferromagnetic", "kind_of_order_is_decided_in_this_method": true, "net_moment_μB_per_formula_unit": 2.83, "dimensions_of_bonding": 3, "is_polar": false, "nearest_neighbours_Å": {"Ni–Pd": 2.61, "Rh–Rh": 2.7}, "neighbours": {"Ni": "8 Pd at 2.61 Å and 4 Ni at 2.70 Å [cuboctahedron]", "Rh": "4 Rh at 2.70 Å and 8 Pd at 2.75 Å [cuboctahedron]", "Pd": "4 Ni at 2.61 Å, 4 Pd at 2.70 Å and 4 Rh at 2.75 Å [cuboctahedron]"}, "shortest_distances_of_other_pairs_Å": {"Ni–Rh": 3.77}, "lowest_mixture_of_other_formulas": [{"formula": "NiPd3", "space_group": "P4/mmm", "share_of_atoms": 0.667, "formation_energy_eV_per_atom": -0.023, "structure_is_by_analogy": true}, {"formula": "Rh", "share_of_atoms": 0.229}, {"formula": "Ni4Rh", "space_group": "I4/m", "share_of_atoms": 0.104, "formation_energy_eV_per_atom": -0.002, "structure_is_from": "Alexandria"}], "energy_above_that_mixture_meV_per_atom": 77}, "run_times": {"relaxation_and_ground_state": ["The learned potential PET-OMat, first guess at the structure, which DFT may not use (4 atoms): 9 s on 4 vCPUs (Intel Xeon).", "r²SCAN single point, 10 runs: from 9 s (4 atoms, 144 k-points, spin-polarised) to 45 s (8 atoms, 400 k-points, spin-polarised, light settings) on 4 vCPUs (Intel Xeon), summing to 3.6 min.", "r²SCAN single point, 5 runs (8 atoms, spin-polarised): from 11 s to 36 s (both of those: 400 k-points, light settings) on 16 vCPUs (Intel Xeon), summing to 1.8 min.", "r²SCAN relaxation, 2 runs (4 atoms, 726 k-points, spin-polarised): 22 s (5 steps) and 23 s (2 steps) on 4 vCPUs (Intel Xeon).", "r²SCAN relaxation, 3 runs (spin-polarised): from 22 s (4 atoms, 3,888 k-points, 5 steps) to 28 s (8 atoms, 780 k-points, 4 steps) on 16 vCPUs (Intel Xeon), summing to 76 s.", "r²SCAN single point, 5 runs (8 atoms, 400 k-points, spin-polarised, light settings): 64 s to 2.4 min each on 4 vCPUs (Intel Xeon), summing to 8.4 min.", "r²SCAN single point with band energies (4 atoms, 3,888 k-points, bands at 333 k-points, spin-polarised): 21 s on 16 vCPUs (Intel Xeon).", "Together these used 1.8 vCPU-hours."]}}